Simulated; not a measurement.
{"property": "binding of a point defect to a dislocation", "host": "Ge", "host_structure": "diamond-cubic", "dislocation": "Lomer edge dislocation", "burgers_vector": "1/2⟨110⟩, 4.02 Å long", "line": "⟨110⟩", "glide_plane": "{001}", "form": "5/7 ring (rings as seen along the line)", "defect": "Pb in place of Ge", "series": ["Substitutes for Ge, and its vacancy, at the Lomer edge dislocation in Ge, by defect", "Pb in place of Ge at the dislocations of Ge, by dislocation", "Substitutional Pb at the Lomer edge dislocation in diamond-cubic elements, by host"], "definition": "The defect's energy in the perfect crystal less that at its best place found at the core, each over the same cell without it, so that a positive value means attraction. The defect is defined by the atoms added and removed, and may take any shape. The main value has the Fermi level 12% of the way up each method's own gap, which is about as near to the middle as the clean cores stay neutral in HSE06, and on each side the charge that HSE06 makes stable there, among those found. The cores' own bands keep their filling.", "cell": "A periodic cell of 560 atoms, 16.1 Å long along the line, has two straight dislocations of opposite sign. Each lies 20 Å from the nearest other, and the cell was strained to cancel its mean stress, except along the line. One dislocation takes the defect.", "method": "Plane-wave PAW DFT in our DFT code, at 0 K, with no vibrations or spin–orbit coupling. Every run has a cutoff of 330 eV (the middle of its fade, and below the program's default for many elements), with our DFT code's larger frozen core for Ge, and Gaussian smearing of 0.01 eV. r²SCAN relaxed the structures, at its own lattice. The values in HSE06 and a dielectric-dependent r²SCAN hybrid (5.6% exact exchange, which is 1/ε∞ in r²SCAN) are single points on those. Each supercell's energy follows our DFT code's search for lower electronic states, magnetic ones included. The reference is a perfect supercell of 576 atoms with the same length along the line. Forces are under 0.02 eV/Å, at the k-point (¼, ¼, ¼). Charged cells have Kumagai and Oba's correction, with r²SCAN's static permittivity (a mean of 17.7), and the two cells are aligned by the potential at the atoms farthest from the cores. A charge counts only where our own test finds its carriers bound to the defect, and not spread through the cell or along a core. A carrier that only a hybrid's own relaxation would trap is missed.", "search": "At the core the learned potential PET-MAD made 60 relaxations, from unlike sites and from random leaps. At each charge of the main search another learned potential relaxed 40 starts. DFT relaxed 9 structures: the lowest of those and some sites picked for their strain or bonding, and at other charges its own lowest and some with a bond opened. The perfect crystal was searched likewise, with 3 in DFT.", "known_errors": "This kind of calculation missed its small check against measurements. In Si, r²SCAN binds neutral O 44% and neutral B 90% more strongly than measured, and neutral Au 53% more weakly, though measurements average over sites. A weaker check of sites, mostly against images of nitride alloys, passed with 9 of 10: in eight cases in GaN, AlN and diamond (four from one experiment) r²SCAN puts the solute on the observed side of the core, as its size alone would, and in GaN it picks the dislocation that gathers more Al, but not the one that gathers more Mg. Binding energies in other hosts, and the charge levels, are unchecked. In 15 repeats, a cell with 1.8 times the atoms changed r²SCAN's binding by 0.025 eV (3%) on average, and by up to 0.08 eV (20%) for a charged dopant in GaAs. In 5, a longer line changed it by 0.016 eV (1%) on average. In 29 random cases, two searches from different seeds, one twice as wide and neither with exchanges of atoms, gave main values within 0.05 eV in 25. For a vacancy and an interstitial in SiC they differed by 0.6 and 0.7 eV (19 and 66%). In 6 cases the energy at some charge differed by over 0.1 eV, so the other charges and the levels are less sure. On 67 bindings in 14 semiconductors, r²SCAN in VASP differed by 0.024 eV (2%) on average, and at most by 0.18 eV (43%), for Cu in InP. That leaves out five in which VASP ended in another spin state, and those in which it gave no value. In 58 tests of r²SCAN, PBEsol and RPBE on small cells, these settings gave forces within 0.5% of those at 600 eV with the default cores.", "doubts": ["Some of these results are doubtful; see the notes after them."], "charge": {"at_the_core": 0, "in_the_perfect_crystal": 0}, "binding_energy_eV": {"r²SCAN": 0.99, "HSE06": 0.96, "dielectric-dependent r²SCAN hybrid": 1.0}, "agreement": "All find attraction. They span 0.04 eV, or 4% of their mean size.", "by_charge": {"+2": {"r²SCAN at the core": "leaves holes in a band", "r²SCAN in the perfect crystal": "leaves holes in a band"}, "0": {"r²SCAN at the core": "4 Ge at 2.74–2.85 Å, 0.0 μB", "r²SCAN in the perfect crystal": "4 Ge at 2.64–2.65 Å, 0.0 μB", "binding_eV": {"r²SCAN": 0.99, "HSE06": 0.96}}, "−2": {"r²SCAN at the core": "leaves electrons in a band", "r²SCAN in the perfect crystal": "leaves electrons in a band"}}, "charge_levels": {"about": "Transitions between the charges that count, in eV above the perfect crystal's valence edge, so with no shallow, hydrogen-like ones. HSE06 has only the charges that r²SCAN makes stable in or near its gap, at the core or in the crystal. The core's are given only within the window in which the clean core stays neutral, as judged by the clean array's bands and by opening a bond to trap two carriers.", "HSE06": {"crystal's_gap": 0.77, "in_the_perfect_crystal": "none found", "window": [0.05, 0.14], "at_the_core": "none found", "binding_eV_with_the_Fermi_level_at_the_window's_ends": [0.96, 0.96]}}, "by_place": {"about": "r²SCAN's binding at each unlike place that it relaxed, with the charge 0 there and in the perfect crystal. ", "columns": ["x from the core's middle (Å)", "y", "the clean site's volume (% over the crystal's)", "nearest atoms", "binding (eV)"], "rows": [[0.0, -2.8, 22.3, "4 Ge at 2.74–2.85 Å", 0.99], [0.0, -4.4, 10.2, "4 Ge at 2.72–2.75 Å", 0.63], [-2.3, -1.7, 11.6, "4 Ge at 2.69–2.83 Å", 0.54], [10.1, -7.6, 0.1, "4 Ge at 2.63–2.66 Å", 0.01, "between the dislocations"], [0.0, 4.6, -10.7, "4 Ge at 2.58–2.59 Å", -0.73]]}, "structures_in_r²SCAN": {"about": "Of the main states. Atoms are given in Å from the guest, with z along the line, and at the core y normal to {001}. The crystal's nearest neighbours are 2.46 Å apart. A Löwdin charge depends on its basis, and suits only a comparison of the two places.", "clean_core": {"period_ang": 4.02, "in_8.03_ang_of_line": {"rings_of_3_4_5_or_7_atoms": {"5": 4, "7": 4}, "atoms_without_their_four_usual_neighbours": {}}, "shortest_and_longest_bonds_ang": {"Ge–Ge": [2.37, 2.69]}, "least_and_greatest_bond_angle_deg": [97, 129]}, "at_the_core": {"ang_from_the_core's_middle": 2.8, "side": "away from the extra half-plane (stretched)", "clean_site's_Voronoi_volume_percent_over_the_crystal's": 22.3, "clean_site's_neighbours": {"Ge": 4}, "electron's_potential_energy_at_the_clean_site_over_the_far_atoms'_eV": -0.31, "nearest_atoms": "4 Ge at 2.74–2.85 Å", "ang_off_its_site": 0.11, "host_atoms_that_moved_over_0.3_bonds": 0, "Lowdin_charge_e": 0.17, "moment_added_to_the_cell_muB": 0.0, "atoms": ["Pb 0.00 0.00 0.00", "Ge 0.00 -1.74 2.11", "Ge 0.00 -1.73 -2.12", "Ge 2.55 1.26 -0.01", "Ge -2.56 1.26 0.00", "Ge 0.00 -0.12 4.04", "Ge 0.00 -0.12 -4.05", "Ge 2.06 -3.21 2.02", "Ge -2.07 -3.21 2.03", "Ge -2.07 -3.21 -2.03", "Ge 2.06 -3.21 -2.03", "Ge 2.84 2.62 2.03", "Ge -2.84 2.62 -2.04", "Ge -2.84 2.62 2.04", "Ge 2.84 2.62 -2.05", "Ge 4.40 -0.37 -0.01", "Ge -4.40 -0.37 0.00"]}, "in_the_perfect_crystal": {"nearest_atoms": "4 Ge at 2.64–2.65 Å", "ang_off_its_site": 0.0, "host_atoms_that_moved_over_0.3_bonds": 0, "Lowdin_charge_e": 0.17, "moment_added_to_the_cell_muB": 0.0, "relaxation_volume_from_the_cell's_pressure_ang3": 15.2, "atoms": ["Pb 0.00 0.00 0.00", "Ge 1.25 -0.88 2.15", "Ge 1.25 -0.88 -2.16", "Ge 0.00 2.64 0.00", "Ge -2.49 -0.88 0.00", "Ge 0.00 0.00 4.05", "Ge 0.00 0.00 -4.06", "Ge 3.52 0.00 2.03", "Ge 2.34 3.32 0.00", "Ge -3.53 0.00 2.03", "Ge -1.17 3.33 2.03", "Ge 3.52 0.00 -2.04", "Ge -2.35 -3.32 0.00", "Ge 1.18 -3.32 2.03", "Ge -3.52 0.00 -2.03", "Ge 1.18 -3.32 -2.04", "Ge -1.17 3.32 -2.03"]}}, "notes_on_the_results": {"doubts": ["In r²SCAN the clean cell would itself take up charge at that Fermi level, so the neutral line isn't the true reference there.", "Our DFT code warned of gap_may_close in HSE06 and the dielectric-dependent r²SCAN hybrid.", "So whatever happens over about 5 Å from a core may owe more to the cell than to a lone dislocation."]}, "run_times": ["r²SCAN relaxation of the host alone in the dipole's cell, with a search for lower electronic states, in our DFT code (560 atoms): 370 s on 32 vCPUs (AMD EPYC).", "a search of a defect's sites and shapes, with the learned potential PET-MAD, 2 runs (560 to 576 atoms): 124 to 200 s each on 16 vCPUs (AMD EPYC, Intel Xeon).", "r²SCAN relaxation of the defect in the dipole's cell, with a search for lower electronic states, in our DFT code, 9 runs (560 atoms): 27 to 45 s each on one H100.", "relaxations with a learned potential, and not DFT, 6 runs (560 to 576 atoms): 3 to 7 s each on one shared H100.", "HSE06 single point of the defect in the dipole's cell, with a search for lower electronic states, in our DFT code (560 atoms): 49 s on one H100.", "HSE06 single point of the host alone in the dipole's cell, with a search for lower electronic states, in our DFT code (560 atoms): 45 s on one H200.", "r²SCAN relaxation of carriers that the clean core traps, in the dipole's cell, with a search for lower electronic states, in our DFT code, 2 runs (560 atoms): 383 to 656 s each on 32 vCPUs (AMD EPYC).", "dielectric-dependent r²SCAN hybrid single point of the defect in the dipole's cell, with a search for lower electronic states, in our DFT code (560 atoms): 62 s on one H100.", "dielectric-dependent r²SCAN hybrid single point of the host alone in the dipole's cell, with a search for lower electronic states, in our DFT code (560 atoms): 55 s on one H200.", "r²SCAN relaxation of the host alone in the perfect supercell, with a search for lower electronic states, in our DFT code (576 atoms): 359 s on 32 vCPUs (AMD EPYC).", "r²SCAN relaxation of the defect in the perfect supercell, with a search for lower electronic states, in our DFT code, 3 runs (576 atoms): 28 to 33 s each on one H100.", "HSE06 single point of the defect in the perfect supercell, with a search for lower electronic states, in our DFT code (576 atoms): 51 s on one H100.", "HSE06 single point of the host alone in the perfect supercell, with a search for lower electronic states, in our DFT code (576 atoms): 46 s on one H200.", "dielectric-dependent r²SCAN hybrid single point of the defect in the perfect supercell, with a search for lower electronic states, in our DFT code (576 atoms): 65 s on one H100.", "dielectric-dependent r²SCAN hybrid single point of the host alone in the perfect supercell, with a search for lower electronic states, in our DFT code (576 atoms): 62 s on one H200."]}